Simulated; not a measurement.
{"formula": "CdRh2O4", "space_group": "Fd-3m", "property": "orbital make-up of the electronic states", "method": {"name": "r²SCAN, with Löwdin's projections of the states", "program": "our DFT code", "known_error": "In our tests on 61 crystals, our DFT code and VASP agreed within 0.05 eV on a centre and 1 point on a share nine times in ten, but another choice of orbitals often changes a share by 10 to 60% of itself, and typically moves a centre by 0.1 eV, or by 0.3 for an early metal's d and 0.7 for a metal's p."}, "notes": ["Our DFT code projects the states on free atoms' orbitals, made orthogonal by Löwdin's method, and our own script averages over energy, so counts and shares are approximate.", "A shell's centre is the mean energy of the middle 80% of its filled states, over all its element's atoms, and its marks are the means around their 10% and 90% points. Its count includes its share of the bonds, so a formally empty shell has one too.", "What a shell has below the lowest energy that is counted, as in the 2s bands of N, O and F, is left out, so its count can be short.", "In our tests against measurement (in arXiv:1505.05245 and arXiv:2007.11150), r²SCAN put the d states of Zn and Cd 1.6 to 3.2 eV too high.", "Energies are from the valence-band top, and states are counted down to −12 eV, or −17 for Cd 4d. A shell may have gaps between its marks, so its centre is a mean and needn't be a level. Weight in a distant band can pull a mark far out, and the centre too.", "The shares of the highest filled and the lowest empty state are means over any states that are degenerate with them. Those within 0.3 eV can differ, since a flatter band nearby can outweigh that state.", "The rest of the states lies in shells that aren't named, such as most elements' outer s, or in no orbital, as between the atoms. Most metals' empty p shells aren't projected on, so their neighbours' counts and shares take in part of that weight.", "The remaining notes are on the crystal's structure and ground state.", "The gap of an oxide of Zn, Cd, In or tetravalent Sn in r²SCAN is often half the real one."], "values": {"filled_shells": {"Cd 4d": {"electrons_per_atom": 9.9, "centre_eV": -8.1, "lower_mark_eV": -8.5, "upper_mark_eV": -5.9}, "Rh 4d": {"electrons_per_atom": 7.3, "centre_eV": -2.14, "lower_mark_eV": -6.2, "upper_mark_eV": -0.3}, "O 2p": {"electrons_per_atom": 5.0, "centre_eV": -4.56, "lower_mark_eV": -7.0, "upper_mark_eV": -1.5}}, "shares_within_0.3_eV_of_the_valence_band_top_percent": {"Rh 4d": 68, "O 2p": 28, "Cd 4d": 1, "the rest": 4}, "shares_within_0.3_eV_of_the_conduction_band_bottom_percent": {"Rh 4d": 53, "O 2p": 13, "the rest": 33}, "shares_of_the_highest_filled_state_percent": {"Rh 4d": 67, "O 2p": 32, "the rest": 1}, "shares_of_the_lowest_empty_state_percent": {"Rh 4d": 54, "O 2p": 10, "the rest": 36}}, "structure": {"origin_choice": 2, "cell": {"a": 8.795}, "sites": [["Cd", "8a", 0.125, 0.125, 0.125], ["Rh", "16d", 0.5, 0.5, 0.5], ["O", "32e", 0.2679, 0.2679, 0.2679]], "relaxed_in": "r²SCAN", "starting_structure": "a measured one from the Crystallography Open Database"}, "ground_state": {"method": "r²SCAN", "program": "our DFT code", "energy_above_hull_meV_per_atom": 0, "magnetic_order": "none"}, "run_times": {"this_property": ["Our DFT code, r²SCAN single point with density of states (14 atoms, 5×5×5 k-mesh, 11×11×11 k-mesh for the density of states): 8 s on 16 vCPUs (AMD EPYC)."]}}